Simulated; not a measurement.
{"formula": "KSrUCl6", "space_group": "P-31c", "property": "Bader charges", "method": {"name": "r²SCAN+U (U = 1 eV on uranium), with Bader's analysis of the density", "program": "our DFT code", "known_error": "In our tests on over 100 crystals, our DFT code's and VASP's mean charges of an element differed by 0.01 e in the median, and by about 0.3 e at most, in perchlorates, where our DFT code's match a calculation with all the electrons."}, "notes": ["A Bader charge is not an oxidation state: in a salt it's usually smaller, and in an alloy it also counts how the atoms share the space.", "Our own script averages the atoms' charges, and gives any maximum of the density on a bond between two like atoms of a non-metal or metalloid to those atoms.", "The values leave out spin–orbit coupling.", "The remaining notes are on the crystal's structure and ground state.", "The ground state's moments on uranium are the spins alone, without the orbital moments that spin–orbit coupling brings. The real moments on uranium, and their order, may be quite different, or they may vanish.", "In our tests on UO₂, CeO₂ and CeF₃, the gap in r²SCAN+U was about 1 to 3 eV too narrow (against the measured gaps in Chen and Kaltsoyannis, J. Phys. Chem. C 126, 11426, 2022; Lukens et al., Chemical Science, 2023; and Itoh et al., Journal of Luminescence, 2009).", "With spin–orbit coupling a gap in r²SCAN+U is usually too narrow, so it needn't be nearer the real one than the gap without.", "r²SCAN+U can choose the wrong magnetic order, or give one to a crystal that really has none."], "caution": "The crystal's structure or ground state is in some doubt; see the notes after the results.", "structure": {"cell": {"a": 7.466, "c": 12.885}, "sites": [["K", "2b", 0, 0, 0], ["Sr", "2c", "1/3", "2/3", 0.25], ["U", "2d", "2/3", "1/3", 0.25], ["Cl", "12i", 0.0121, 0.3664, 0.6317]], "relaxed_in": "r²SCAN+U (U = 1 eV on uranium)", "starting_structure": "a calculated one from the Alexandria database"}, "values": {"mean_charges_e": {"K": 0.89, "Sr": 1.64, "U": 2.14, "Cl": -0.78}, "mean_basin_volumes_Å3": {"K": 22.9, "Sr": 19.1, "U": 21.9, "Cl": 38.7}}, "ground_state": {"method": "r²SCAN+U", "program": "our DFT code", "energy_above_hull_meV_per_atom": 55, "magnetic_order": "ferromagnetic", "kind_of_order_is_decided_in_this_method": false}, "notes_on_the_results": {"notes": ["The basins leave out 5% of the cell, where the density is under 0.001 electrons per bohr³.", "The remaining notes are on the crystal's structure and ground state.", "The magnetic order is undecided, since the lowest states are too close to rank with confidence. The spins lie 7.5 Å or more apart and hardly couple, so they would be paramagnetic at all but the lowest temperatures."]}, "run_times": {"this_property": ["Our DFT code, r²SCAN+U single point with Bader charges (18 atoms, 75 k-points, spin-polarised): 25 s on 16 vCPUs (Intel Xeon)."]}}